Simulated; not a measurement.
{"formula": "Zr2RuPtSb2", "space_group": "I-42d", "property": "Raman spectrum", "method": {"name": "harmonic modes at Γ, from force constants, Born charges and Raman tensors by perturbation theory in r²SCAN, with Placzek's formula for a powder's areas at 532 nm and 300 K, off resonance", "program": "The DFT code, with our own scripts for the modes, their symmetries and their areas", "known_error": "In our tests on 40 insulators, half of 110 measured Raman lines were met within 1.4%, and nine in ten within 7%; the line of largest area was the one that is measured strongest in 8 of 10 crystals (whose spectra we took from memory), and no efficiency was set against a measured one."}, "notes": ["Strongest means of largest area. Widths aren't calculated, and a narrow line may stand taller.", "Only a few kinds of bond are examined in naming a mode's motion, so it may also stretch others.", "Stability away from Γ wasn't calculated.", "The values leave out spin–orbit coupling.", "The remaining notes are on the crystal's structure and ground state.", "The gap in r²SCAN is typically 20 to 30% too narrow, by our tests."], "caution": "Some of these results are doubtful; see the notes after them.", "structure": {"cell": {"a": 6.347, "c": 12.655}, "sites": [["Zr", "8d", 0.2464, 0.25, 0.125], ["Ru", "4a", 0, 0, 0], ["Pt", "4b", 0, 0, 0.5], ["Sb", "8d", 0.7597, 0.25, 0.125]], "relaxed_in": "r²SCAN", "starting_structure": "a calculated one from the Open Quantum Materials Database"}, "values": {"lines_allowed_by_symmetry": 20, "strongest_line_cm-1": 205, "strongest_line_percent_of_area": 15, "strongest_line_efficiency_1e-9_per_cm_per_sr": 1600, "total_efficiency_1e-9_per_cm_per_sr": 10000, "lines": [{"frequency_cm-1": 106, "symmetry": "E", "area_percent_of_strongest": 1, "kinetic_energy_and_motion": "Pt 75%, Sb 20%"}, {"frequency_cm-1": 108, "symmetry": "B1", "area_percent_of_strongest": 4, "kinetic_energy_and_motion": "Pt 76%, Sb 17%"}, {"frequency_cm-1": 113, "symmetry": "B2", "area_percent_of_strongest": 25, "kinetic_energy_and_motion": "Sb 40%, Pt 36%, Ru 21%"}, {"frequency_cm-1": 115, "symmetry": "A1", "area_percent_of_strongest": 87, "kinetic_energy_and_motion": "Sb 68%, Zr 32%"}, {"frequency_cm-1": 125, "symmetry": "E", "area_percent_of_strongest": "<1", "kinetic_energy_and_motion": "Sb 52%, Zr 28%, Pt 16%"}, {"frequency_cm-1": 127, "symmetry": "B1", "area_percent_of_strongest": 28, "kinetic_energy_and_motion": "Sb 50%, Zr 38%"}, {"frequency_cm-1": 128, "symmetry": "B2", "area_percent_of_strongest": 46, "kinetic_energy_and_motion": "Zr 39%, Sb 35%, Pt 24%; stretches Pt–Sb"}, {"frequency_cm-1": 131, "symmetry": "E", "area_percent_of_strongest": 5, "kinetic_energy_and_motion": "Pt 52%, Sb 32%"}, {"frequency_cm-1": 155, "symmetry": "E", "area_percent_of_strongest": 55, "kinetic_energy_and_motion": "Sb 60%, Ru 19%, Pt 15%; stretches Pt–Sb"}, {"frequency_cm-1": 178, "symmetry": "E", "area_percent_of_strongest": 5, "kinetic_energy_and_motion": "Ru 50%, Sb 29%, Zr 18%; stretches Ru–Sb"}, {"frequency_cm-1": 182, "symmetry": "B2", "area_percent_of_strongest": 14, "kinetic_energy_and_motion": "Sb 57%, Zr 25%, Ru 16%; stretches Ru–Sb"}, {"frequency_cm-1": 187, "symmetry": "E", "area_percent_of_strongest": 58, "kinetic_energy_and_motion": "Zr 83%, Sb 16%"}, {"frequency_cm-1": 191, "symmetry": "E", "area_percent_of_strongest": 89, "kinetic_energy_and_motion": "Zr 42%, Ru 28%, Sb 24%"}, {"frequency_cm-1": 195, "symmetry": "B1", "area_percent_of_strongest": 2, "kinetic_energy_and_motion": "Ru 58%, Zr 25%"}, {"frequency_cm-1": 205, "symmetry": "B2", "area_percent_of_strongest": 100, "kinetic_energy_and_motion": "Zr 57%, Ru 35%"}, {"frequency_cm-1": 214, "symmetry": "E", "area_percent_of_strongest": 67, "kinetic_energy_and_motion": "Zr 57%, Ru 24%"}, {"frequency_cm-1": 216, "symmetry": "B2", "area_percent_of_strongest": 11, "kinetic_energy_and_motion": "Zr 50%, Sb 35%"}, {"frequency_cm-1": 219, "symmetry": "E", "area_percent_of_strongest": 52, "kinetic_energy_and_motion": "Ru 44%, Zr 37%, Sb 18%; stretches Ru–Sb"}, {"frequency_cm-1": 221, "symmetry": "B1", "area_percent_of_strongest": 2, "kinetic_energy_and_motion": "Zr 37%, Ru 36%, Sb 27%; stretches Ru–Sb"}, {"frequency_cm-1": 231, "symmetry": "A1", "area_percent_of_strongest": 3, "kinetic_energy_and_motion": "Zr 68%, Sb 32%"}], "optical_modes_by_where_symmetry_allows_them": {"Raman": "2A1 + 4B1", "Raman and infrared": "5B2 + 9E", "neither Raman nor infrared": "4A2"}, "mean_electronic_permittivity": 16.05}, "ground_state": {"method": "r²SCAN", "program": "dft", "energy_above_hull_meV_per_atom": 0, "magnetic_order": "none"}, "notes_on_the_results": {"notes": ["The line at 191 cm⁻¹ is 89% as strong as the strongest, so a small error could make them change places.", "In the vibration at 205 cm⁻¹, with the largest move of an atom taken as 0.1 Å, the first-order changes of length include −0.06 to +0.06 Å for Ru–Sb (2.71 Å long), −0.09 to +0.09 Å for Zr–Ru (2.73 Å long), −0.09 to +0.09 Å for Zr–Pt (2.76 Å long) and −0.02 to +0.02 Å for Pt–Sb (2.78 Å long).", "With a least direct gap of only 1.56 eV in r²SCAN, the Raman strengths are rough, and in our test a gap of 1.2 eV gave ZnO the wrong strongest line. They grow fast as a gap narrows, so any error in the gap shows in them, and a laser of 2.33 eV that is near the real gap, or above it, gives other strengths, by resonance.", "Polar modes are given at their transverse frequencies, with only the Raman area that is scattered within about 15 cm⁻¹ of those. Their longitudinal and oblique waves scatter at other frequencies, up to 252 cm⁻¹, and are left out of the lines, the total and the shares."]}, "run_times": {"this_property": ["r²SCAN DFPT Γ-point phonons, permittivity and Born charges with their ground state (12 atoms, 75 k-points, further k-points of its own for the field's response): 34 s on 16 vCPUs (AMD EPYC).", "r²SCAN DFPT Raman tensors and χ⁽²⁾ with their ground state (12 atoms, 4×4×4 k-mesh, 5×5×5 k-mesh for the density and further k-points of its own for the field's response): 2.8 min on 16 vCPUs (AMD EPYC).", "Together these used 54 vCPU-minutes."]}}